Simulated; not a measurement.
{"formula": "BeSnN2", "space_group": "Pna2_1", "property": "spin–orbit splittings at the band edges", "method": {"name": "r²SCAN with spin–orbit coupling", "program": "dft", "known_error": "In our tests on 11 semiconductors with no atom heavier than tellurium, r²SCAN's split-off energies were typically 5% under the measured ones (in Carrier and Wei, arXiv:cond-mat/0403409), while its gaps are usually too narrow, and its spin splittings have had only one test against measurement (Sakano et al., arXiv:1205.3005)."}, "notes": ["The bands, and so the gap, were made self-consistent with spin–orbit coupling, with no atom moved.", "The remaining notes are on the crystal's structure and ground state.", "The gap in r²SCAN is typically 20 to 30% too narrow, by our tests."], "values": {"r²SCAN_gap_without_the_coupling_eV": 1.8, "r²SCAN_gap_with_the_coupling_eV": 1.8, "valence_top_at": "Γ", "conduction_bottom_at": "Γ", "valence_spin_splitting_meV": 0, "valence_spin_splitting_coefficient_α_eV_Å": "under 0.05", "conduction_spin_splitting_meV": 0, "conduction_spin_splitting_coefficient_α_eV_Å": "under 0.05"}, "structure": {"cell": {"a": 5.502, "b": 6.236, "c": 5.101}, "sites": [["Be", "4a", 0.0747, 0.1244, 0], ["Sn", "4a", 0.1036, 0.6223, 0.0032], ["N", "4a", 0.0527, 0.1014, 0.6532], ["N", "4a", 0.1032, 0.6472, 0.5959]], "relaxed_in": "r²SCAN", "starting_structure": "a guess, made by putting other elements into another crystal's structure, and relaxing or resizing it with learned potentials"}, "ground_state": {"method": "r²SCAN", "program": "dft", "energy_above_hull_meV_per_atom": 57, "magnetic_order": "none"}, "notes_on_the_results": {"notes": ["Without the coupling, the valence edge at Γ has three levels within 129 meV. With it, the second pair of levels there lies 117 meV lower than the first, and the third 135 meV lower. The closest fit to one threefold level has a split-off energy of 22 meV. That doesn't count as a value, since unrelated levels can fit so small an energy by chance.", "Without the coupling, the conduction edge isn't a threefold level that lies clear of the other bands, so it gets no split-off energy.", "Spins at the valence edge: the band's two branches lie within 1 meV of each other. Near Γ they have no splitting that is linear in k, or one with a coefficient under 0.05 eV Å.", "Spins at the conduction edge: the band's two branches lie within 1 meV of each other. Near Γ they have no splitting that is linear in k, or one with a coefficient under 0.05 eV Å."]}, "run_times": {"this_property": ["r²SCAN+SOC single point with band energies (16 atoms, 54 k-points, with a search for the band edges over many further k-points): 37 s on 16 vCPUs (AMD EPYC)."]}}